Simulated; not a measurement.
{"formula": "LaAuS2", "space_group": "Pbcm", "property": "band gap", "method": {"name": "HSE06, without phonons or spin–orbit coupling, but for the values that name the coupling", "program": "dft", "known_error": "In our tests on 150 semiconductors to which it gave 1 to 4 eV, HSE06 missed the measured gap by 0.3 eV on average, and was up to about 1 eV too narrow in ionic ones."}, "notes": ["The change that spin–orbit coupling makes to the gap is from HSE06 made self-consistent with it.", "Coordinates of k are in the reciprocal axes of the conventional cell."], "caution": "The crystal's structure or ground state is in some doubt; see the notes after the results.", "values": {"band_gap_eV": 2.08, "gap_type": "indirect", "valence_top_at": "zone-boundary point k = (0.5, 0, 0)", "conduction_bottom_at": "Γ", "least_direct_gap_eV": 2.18, "least_direct_gap_at": "zone-boundary point k = (0.5, 0, 0)", "band_gap_with_spin_orbit_eV": 2.05, "least_direct_gap_with_spin_orbit_eV": 2.13}, "structure": {"cell": {"a": 6.344, "b": 7.392, "c": 7.866}, "sites": [["La", "4d", 0.1612, 0.0373, 0.25], ["Au", "4c", 0.4963, 0.25, 0], ["S", "4c", 0.9234, 0.25, 0], ["S", "4d", 0.3947, 0.4047, 0.25]], "relaxed_in": "r²SCAN", "starting_structure": "a calculated one from the Open Quantum Materials Database"}, "ground_state": {"method": "r²SCAN", "program": "dft", "energy_above_hull_meV_per_atom": 42, "band_gap_eV": 1.6, "band_gap_with_spin_orbit_eV": 1.53, "magnetic_order": "none"}, "notes_on_the_results": {"notes": ["The remaining notes are on the crystal's structure and ground state.", "The crystal's relaxation began in space group P2_1/c with 16 atoms in the primitive cell, and ended within 0.03 Å of the higher symmetry of space group Pbcm.", "Another structure of this formula, one from Alexandria in space group Pnnm, lies 28 meV per atom below the crystal."]}, "run_times": {"this_property": ["HSE06 single point with band energies, 2 runs (16 atoms): 14 s (3×3×3 k-mesh, bands at 2 k-points) and 42 s (36 k-points, bands at 5 k-points) on 16 vCPUs (AMD EPYC).", "HSE06+SOC single point with band energies (16 atoms, 3×3×3 k-mesh, bands at 2 k-points): 2.1 min on 32 vCPUs (AMD EPYC).", "Together these used 83 vCPU-minutes."]}}